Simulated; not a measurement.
{"formula": "Pd3Zn2Al", "space_group": "Cmmm", "property": "Bader charges", "method": {"name": "r²SCAN, with Bader's analysis of the density", "program": "our DFT code", "known_error": "In our tests on over 100 crystals, our DFT code's and VASP's mean charges of an element differed by 0.01 e in the median, and by about 0.3 e at most, in perchlorates, where our DFT code's match a calculation with all the electrons."}, "notes": ["Sites are numbered by element in the order of the structure's list, and are given only where an element's atoms differ by 0.05 e or more.", "A Bader charge is not an oxidation state: in a salt it's usually smaller, and in an alloy it also counts how the atoms share the space.", "Our own script averages the atoms' charges, and gives any maximum of the density on a bond between two like atoms of a non-metal or metalloid to those atoms.", "Electrons between the atoms, as in an electride, count as an atom's unless the density has a maximum there."], "values": {"mean_charges_e": {"Pd": -0.94, "Zn": 0.46, "Al": 1.89}, "charges_of_unlike_sites_e": {"Pd1": -0.84, "Pd2": -0.99}, "mean_basin_volumes_Å3": {"Pd": 18.4, "Zn": 11.3, "Al": 6.2}}, "structure": {"cell": {"a": 4.26, "b": 12.792, "c": 6.172}, "sites": [["Pd", "4k", 0, 0, 0.2522], ["Pd", "8n", 0, 0.3314, 0.2562], ["Zn", "2b", 0.5, 0, 0], ["Zn", "2c", 0.5, 0, 0.5], ["Zn", "4i", 0, 0.1666, 0], ["Al", "4j", 0, 0.1648, 0.5]], "relaxed_in": "r²SCAN", "starting_structure": "a calculated one from the Alexandria database"}, "ground_state": {"method": "r²SCAN", "program": "our DFT code", "energy_above_hull_meV_per_atom": 8, "magnetic_order": "none"}, "run_times": {"this_property": ["Our DFT code, r²SCAN single point with Bader charges (12 atoms, 540 k-points): 51 s on 4 vCPUs (Intel Xeon)."]}}